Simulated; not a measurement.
{"formula": "Cu2InGaS4", "space_group": "I-4", "property": "point defect", "of": {"defect": "Sn on In's site"}, "method": {"name": "DD-RSH-CAM supercell at one k-point, with the atoms held where r²SCAN left them after a search in PBEsol, and corrected for its size", "program": "VASP 6.6.1, with our DFT code for the band gap and the permittivities, and pydefect 0.10.1 for the correction", "known_error": "Seventeen donors' levels were 0.19 eV from measured ones on average, but the six deeper than 0.1 eV were 0.4 off and the worst 1.7."}, "notes": ["Charges from +1 to −1 were calculated, in a supercell of 48 atoms whose images lie 10.1 Å apart. There, at one mean-value k-point, away from Γ, VASP relaxed eight defect structures with PBEsol, and then, with r²SCAN, the best at each charge that the defect held. A relaxation stops, often at its first step in the second functional, once it is predicted to gain under 4 meV more in the first or 8 meV in the second, and that gain is counted. One that runs out of steps may have up to 50 meV left. The size correction (after Kumagai and Oba) uses a static permittivity of 10.3 to 10.9 by axis.", "Only the nearest neighbours are listed, so longer bonds may be left out.", "The remaining notes are on the crystal's structure and ground state.", "r²SCAN puts Cu's and Ag's filled d levels too high, so such a compound's gap is typically 0.6 to 1.1 eV too narrow, and can close."], "values": {"host_band_gap_eV": 2.24, "stable_charges": [1, 0, -1], "transition_levels": [{"charges": "+1/0", "above_valence_band_eV": 1.8, "below_conduction_band_eV": 0.43}, {"charges": "0/-1", "above_valence_band_eV": 2.04, "below_conduction_band_eV": 0.19}]}, "structure": {"cell": {"a": 5.416, "c": 10.839}, "sites": [["Cu", "2a", 0, 0, 0], ["Cu", "2c", 0, 0.5, 0.25], ["In", "2b", 0, 0, 0.5], ["Ga", "2d", 0, 0.5, 0.75], ["S", "8g", 0.2342, 0.2363, 0.8685]], "relaxed_in": "r²SCAN", "starting_structure": "a calculated one from the Open Quantum Materials Database"}, "ground_state": {"method": "r²SCAN", "program": "our DFT code", "energy_above_hull_meV_per_atom": 4, "magnetic_order": "none"}, "notes_on_the_results": {"notes": ["VASP then ran DD-RSH-CAM on three of the defect's structures and on the perfect cell, with the atoms held. Those are the states that were stable in r²SCAN or might become so, and the hybrid hasn't tested any other charge. The valence-band top is the perfect cell's highest level, moved by r²SCAN's step from its k-point to the true top, and the gap of 2.2 eV is DD-RSH-CAM's by our DFT code. DD-RSH-CAM's share of exact exchange falls from 100% at short range to 13% at long range, which is the inverse of the crystal's electronic permittivity, and is half way between at 0.4 Å. In our tests DD-RSH-CAM gives Cu₂O its measured gap, but makes those of CuCl, CuBr and CuI 0.5 to 0.8 eV too wide.", "As the Fermi level rises through the gap, the defect's charge goes from +1 to 0, then −1. (+1/0) lies 1.80 eV above the valence-band top and 0.43 eV below the conduction-band bottom. (0/−1) lies 2.04 eV above the valence-band top and 0.19 eV below the conduction-band bottom.", "Counting from the valence-band top, the study from r²SCAN's energies, in HSE06's gap of 1.7 eV, has (+1/0) at 1.25 eV; (0/−1) at 1.56 eV. That puts (+1/0) 0.42 eV and (0/−1) 0.11 eV below HSE06's conduction-band bottom.", "At a charge of +1, it has 4 S at 2.46 Å, where In had 4 S at 2.48 Å. At a charge of 0, with one unpaired electron and 87% of the atoms' spin on one Sn and four S, it has 4 S at 2.60 Å, where In had 4 S at 2.48 Å. At a charge of −1, it has 4 S at 2.74 Å, where In had 4 S at 2.48 Å."]}, "run_times": {"this_property": ["Our DFT code, r²SCAN DFPT permittivity and Born charges with their ground state (8 atoms, 245 k-points, further k-points of its own for the field's response): 41 s on 16 vCPUs (AMD EPYC).", "Our DFT code, RPA@r²SCAN dielectric matrix at one q-point with its ground state (8 atoms, 4 k-points, 663 empty bands, 150 eV screening cutoff): 10 s on 16 vCPUs (AMD EPYC).", "Our DFT code, DD-RSH-CAM single point (8 atoms, 5×5×5 k-mesh): 66 s on 16 vCPUs (AMD EPYC).", "Our DFT code, r²SCAN single point (8 atoms, 75 k-points): 11 s on 4 vCPUs (AMD EPYC).", "Our DFT code, HSE06 single point (8 atoms, 5×5×5 k-mesh): 37 s on 16 vCPUs (AMD EPYC).", "Our DFT code, r²SCAN single point with band energies (8 atoms, 128 k-points, bands at 4 k-points): 14 s on 4 vCPUs (AMD EPYC).", "Our DFT code, r²SCAN DFPT Γ-point phonons, permittivity and Born charges with their ground state (8 atoms, 245 k-points, further k-points of its own for the field's response): 67 s on 16 vCPUs (AMD EPYC).", "pydefect, finite-size charge corrections, 16 runs: 3 to 4 s each on 4 vCPUs (AMD EPYC), summing to 49 s.", "Its runs, timed or not, include those on the perfect crystal, and the semilocal search for the defect's structures."]}}